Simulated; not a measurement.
{"formula": "TiNbNiAu", "space_group": "P4mm", "property": "Bader charges", "method": {"name": "r²SCAN, with Bader's analysis of the density", "program": "our DFT code", "known_error": "In our tests on over 100 crystals, our DFT code's and VASP's mean charges of an element differed by 0.01 e in the median, and by about 0.3 e at most, in perchlorates, where our DFT code's match a calculation with all the electrons."}, "notes": ["A Bader charge is not an oxidation state: in a salt it's usually smaller, and in an alloy it also counts how the atoms share the space.", "Our own script averages the atoms' charges, and gives any maximum of the density on a bond between two like atoms of a non-metal or metalloid to those atoms.", "Electrons between the atoms, as in an electride, count as an atom's unless the density has a maximum there.", "The values leave out spin–orbit coupling."], "structure": {"cell": {"a": 3.207, "c": 6.035}, "sites": [["Ti", "1a", 0, 0, 0], ["Nb", "1b", 0.5, 0.5, 0.287], ["Ni", "1a", 0, 0, 0.4957], ["Au", "1b", 0.5, 0.5, 0.754]], "relaxed_in": "r²SCAN", "starting_structure": "a calculated one from the Alexandria database"}, "values": {"mean_charges_e": {"Ti": 1.25, "Nb": 0.4, "Ni": -0.52, "Au": -1.12}, "mean_basin_volumes_Å3": {"Ti": 10.6, "Nb": 16.9, "Ni": 13.6, "Au": 20.9}}, "ground_state": {"method": "r²SCAN", "program": "our DFT code", "energy_above_hull_meV_per_atom": 61, "magnetic_order": "none"}, "run_times": {"this_property": ["Our DFT code, r²SCAN single point with Bader charges (4 atoms, 3,388 k-points): 55 s on 4 vCPUs (Intel Xeon)."]}}